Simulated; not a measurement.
{"formula": "HfZr3BN3", "space_group": "Pm-3m", "property": "Bader charges", "method": {"name": "r²SCAN, with Bader's analysis of the density", "program": "our DFT code", "known_error": "In our tests on over 100 crystals, our DFT code's and VASP's mean charges of an element differed by 0.01 e in the median, and by about 0.3 e at most, in perchlorates, where our DFT code's match a calculation with all the electrons."}, "notes": ["A Bader charge is not an oxidation state: in a salt it's usually smaller, and in an alloy it also counts how the atoms share the space.", "Our own script averages the atoms' charges, and gives any maximum of the density on a bond between two like atoms of a non-metal or metalloid to those atoms.", "Electrons between the atoms, as in an electride, count as an atom's unless the density has a maximum there.", "The values leave out spin–orbit coupling."], "structure": {"cell": {"a": 4.641}, "sites": [["Hf", "1a", 0, 0, 0], ["Zr", "3c", 0, 0.5, 0.5], ["B", "1b", 0.5, 0.5, 0.5], ["N", "3d", 0.5, 0, 0]], "relaxed_in": "r²SCAN", "starting_structure": "a calculated one, made by putting other elements into a structure from the Materials Project or the Crystallography Open Database and relaxing it with the learned potential PET-OMat"}, "values": {"mean_charges_e": {"Hf": 2.13, "Zr": 1.87, "B": -1.9, "N": -1.94}, "mean_basin_volumes_Å3": {"Hf": 11.7, "Zr": 11.7, "B": 14.4, "N": 12.9}}, "ground_state": {"method": "r²SCAN", "program": "our DFT code", "energy_above_hull_meV_per_atom": 46, "magnetic_order": "none"}, "run_times": {"this_property": ["Our DFT code, r²SCAN single point with Bader charges (8 atoms, 864 k-points): 6 s on 4 vCPUs (AMD EPYC)."]}}